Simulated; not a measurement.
{"formula": "Rb2CdCrCl6", "space_group": "I4/mmm", "property": "relaxed structure and formation energy", "method": {"name": "r²SCAN+U+rVV10 (U = 1 eV on Cr)", "program": "dft", "known_error": "On oxides and halides with a U in our tests, it missed measured formation enthalpies by 0.03 eV per atom and volumes by 2% on average. Its competing phases and elements may have used any of our builds. Put on one zero, their energies agreed within 0.13 meV per atom in nine of ten, but about one magnetic run in fifty ended in another state."}, "notes": ["A learned potential took the relaxation's first steps, and DFT finished it. No distortion of lower symmetry was looked for, except any that an order of spins or orbitals brings, so the crystal may be unstable against one.", "The hull is built from a list of measured and predicted phases of these elements, in the same method. Most of those were relaxed by a learned potential and then loosely by DFT, which in a few left the potential's cell as it was.", "The energies of the metals with a U, and of O₂, F₂ and Cl₂, each have a shift that is fitted to measured formation enthalpies.", "A label such as Cl1 counts that element's sites, in the structure's order.", "The formation energy is relative to bcc Rb, hcp Cd, Cr's fitted energy and Cl₂'s fitted energy.", "Our list of phases has no other structure of this formula, so none was compared.", "In our tests on five chlorides and bromides, the gap in r²SCAN with a U was up to 1.5 eV too narrow.", "r²SCAN+U+rVV10 can choose the wrong magnetic order, or give one to a crystal that really has none.", "With a U, an order of the d orbitals can distort a crystal far more than it really does."], "caution": "Some of these results are doubtful; see the notes after them.", "values": {"formation_energy_eV_per_atom": -1.739, "energy_above_hull_meV_per_atom": 18, "band_gap_eV": 0.58, "gap_is_direct": false, "least_direct_gap_eV": 0.9, "density_g_per_cm3": 3.44, "volume_Å3_per_atom": 26.42, "magnetic_order": "ferromagnetic", "kind_of_order_is_decided_in_this_method": true, "net_moment_μB_per_formula_unit": 4.0, "dimensions_of_bonding": 3, "is_polar": false, "nearest_neighbours_Å": {"Cr–Cl": 2.4, "Cd–Cl": 2.51, "Rb–Cl": 3.57}, "neighbours": {"Rb": "12 Cl (4 at 3.57 and 8 at 3.62 Å) [RbCl₁₂ cuboctahedron]", "Cd": "6 Cl (2 at 2.51 and 4 at 2.64 Å) [CdCl₆ octahedron]", "Cr": "6 Cl (4 at 2.40 and 2 at 2.68 Å) [CrCl₆ octahedron, uneven bonds]", "Cl1": "1 Cd at 2.51 Å, 1 Cr at 2.68 Å (Cd–Cl–Cr 180°) and 4 Rb at 3.57 Å", "Cl2": "1 Cr at 2.40 Å, 1 Cd at 2.64 Å (Cr–Cl–Cd 180°) and 4 Rb at 3.62 Å"}, "lowest_mixture_of_other_formulas": [{"formula": "RbCdCl3", "space_group": "Pnma", "share_of_atoms": 0.5, "formation_energy_eV_per_atom": -1.762, "structure_is_from": "the Materials Project"}, {"formula": "RbCrCl3", "space_group": "C2/c", "share_of_atoms": 0.5, "formation_energy_eV_per_atom": -1.752, "structure_is_from": "the Materials Project"}], "energy_above_that_mixture_meV_per_atom": 18}, "structure": {"cell": {"a": 7.13, "c": 10.392}, "sites": [["Rb", "4d", 0, 0.5, 0.25], ["Cd", "2a", 0, 0, 0], ["Cr", "2b", 0, 0, 0.5], ["Cl", "4e", 0, 0, 0.2418], ["Cl", "8h", 0.2622, 0.2622, 0]], "relaxed_in": "r²SCAN+U+rVV10 (U = 1 eV on Cr)", "before_relaxation": {"source": "a calculated one from the Alexandria database", "space_group": "Fm-3m", "cell": {"a": 10.3}, "sites": [["Rb", "8c", 0.25, 0.25, 0.25], ["Cd", "4a", 0, 0, 0], ["Cr", "4b", 0.5, 0.5, 0.5], ["Cl", "24e", 0.2594, 0, 0]]}}, "notes_on_the_results": {"notes": ["The crystal's relaxation began in space group Fm-3m with 10 atoms in the primitive cell, and didn't keep that symmetry.", "Through its 6 Cl, Cd shares corners with 6 Cr. Through its 6 Cl, Cr shares corners with 6 Cd. That count leaves out Rb.", "The gap depends on the magnetic order: on the k-points of the final runs in r²SCAN+U+rVV10, an order with opposed spins at +7.7 meV per Cr has a gap about 0.4 eV wider than the given order's.", "Occupations of the d shells' natural orbitals, out of 1 for each spin, with U = 1 eV on Cr: Cr, majority 0.99 × 3, 0.95, 0.28 and minority 0.16, 0.09, 0.06, 0.04 × 2.", "The electrons with a U may settle in several states, and this is the lowest that a search found in this cell. The orbitals with a U have less symmetry than the starting structure, and the atoms were free to follow.", "The band gap is indirect, from Γ to the zone-boundary point k = (0.5, 0.5, 0.5). Both edges of the gap belong to the majority spin. The least direct gap within one spin lies at the zone-boundary point k = (0.5, 0.5, 0.5). Here k is in the reciprocal axes of the conventional cell."]}, "run_times": {"relaxation_and_ground_state": ["The learned potential PET-OMat, first guess at the structure, which DFT may not use (10 atoms): 10 s on 4 vCPUs (AMD EPYC).", "r²SCAN+U+rVV10 single point, 13 runs (spin-polarised): from 13 s (10 atoms, 3×3×3 k-mesh, light settings) to 36 s (20 atoms, 32 k-points, light settings) on 4 vCPUs (Intel Xeon), summing to 5.3 min.", "r²SCAN+U+rVV10 single point, 6 runs (spin-polarised): from 14 s (10 atoms, 6×6×6 k-mesh) to 72 s (40 atoms, 64 k-points) on 16 vCPUs, summing to 2.7 min.", "r²SCAN+U+rVV10 search for the lowest filling of the orbitals, 3 runs (10 atoms, 2×2×2 k-mesh, spin-polarised, light settings): 28 s to 2.0 min each on 4 vCPUs (Intel Xeon), summing to 3.0 min.", "r²SCAN+U+rVV10 relaxation, 6 runs (10 atoms, spin-polarised): from 11 s (144 k-points, 2 steps) to 21 s (144 k-points, 6 steps) on 16 vCPUs, summing to 92 s.", "r²SCAN+U+rVV10 single point with band energies, 2 runs (10 atoms, 256 k-points, spin-polarised): 17 s (bands at 61 k-points) and 31 s (bands at 19 k-points) on 16 vCPUs (Intel Xeon).", "Together these used 1.9 vCPU-hours."]}}